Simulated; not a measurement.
{"formula": "Nb14MoZn", "space_group": "P4/mmm", "property": "orbital make-up of the electronic states", "method": {"name": "r²SCAN, with Löwdin's projections of the states", "program": "our DFT code", "known_error": "In our tests on 61 crystals, our DFT code and VASP agreed within 0.05 eV on a centre and 1 point on a share nine times in ten, but another choice of orbitals often changes a share by 10 to 60% of itself, and typically moves a centre by 0.1 eV, or by 0.3 for an early metal's d and 0.7 for a metal's p."}, "notes": ["Our DFT code projects the states on free atoms' orbitals, made orthogonal by Löwdin's method, and our own script averages over energy, so counts and shares are approximate.", "A shell's centre is the mean energy of the middle 80% of its filled states, over all its element's atoms, and its marks are the means around their 10% and 90% points. Its count includes its share of the bonds, so a formally empty shell has one too.", "In our tests against measurement (in arXiv:1505.05245 and arXiv:2007.11150), r²SCAN put the d states of Zn and Cd 1.6 to 3.2 eV too high.", "Energies are from the Fermi level, and states are counted down to −17 eV. A shell may have gaps between its marks, so its centre is a mean and needn't be a level. Weight in a distant band can pull a mark far out, and the centre too.", "Densities of states are of both spins, and are converged to about 5%, except beside narrow peaks and in dips. Those at the Fermi level are averaged over about 0.1 eV, so beside a steep edge they take in its tail.", "The rest of the states lies in shells that aren't named, such as most elements' outer s, or in no orbital, as between the atoms. Most metals' empty p shells aren't projected on, so their neighbours' counts and shares take in part of that weight."], "values": {"filled_shells": {"Nb 4d": {"electrons_per_atom": 4.3, "centre_eV": -1.79, "lower_mark_eV": -3.5, "upper_mark_eV": -0.4}, "Mo 4d": {"electrons_per_atom": 5.2, "centre_eV": -2.04, "lower_mark_eV": -3.5, "upper_mark_eV": -0.6}, "Zn 3d": {"electrons_per_atom": 9.9, "centre_eV": -7.19, "lower_mark_eV": -7.2, "upper_mark_eV": -7.1}}, "states_at_the_fermi_level_per_eV_per_atom": 1.07, "mean_states_per_eV_per_atom_in_ranges_from_the_fermi_level": {"−1.5 to 0 eV": 1.26, "−0.3 to 0 eV": 1.1, "0 to 0.3 eV": 0.99, "0 to 1.5 eV": 0.7}, "shares_at_the_fermi_level_percent": {"Nb 4d": 82, "Mo 4d": 4, "the rest": 14}, "states_at_the_fermi_level_per_eV_per_atom_of_its_element": {"Nb 4d": 1.0, "Mo 4d": 0.72, "Zn 3d": 0.041}}, "structure": {"cell": {"a": 6.548, "c": 6.589}, "sites": [["Nb", "1a", 0, 0, 0], ["Nb", "1c", 0.5, 0.5, 0], ["Nb", "2e", 0, 0.5, 0.5], ["Nb", "2f", 0, 0.5, 0], ["Nb", "8r", 0.2452, 0.2452, 0.2512], ["Mo", "1b", 0, 0, 0.5], ["Zn", "1d", 0.5, 0.5, 0.5]], "relaxed_in": "r²SCAN", "starting_structure": "a calculated one from the Alexandria database"}, "ground_state": {"method": "r²SCAN", "program": "our DFT code", "energy_above_hull_meV_per_atom": 35, "magnetic_order": "none"}, "notes_on_the_results": {"notes": ["Within 1.5 eV of the Fermi level the density of states, per eV and atom and averaged over about 0.1 eV, is highest (1.47) at −1.40 eV. It stays above half of that from −2.12 to +0.62 eV, which reaches beyond those 1.5 eV. Within 1.5 eV of the Fermi level it is lowest (0.48) at +0.85 eV."]}, "run_times": {"this_property": ["Our DFT code, r²SCAN single point with density of states (16 atoms, 6×6×6 k-mesh, 10×10×10 k-mesh for the density of states): 68 s on 16 vCPUs (Intel Xeon)."]}}